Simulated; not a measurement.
{"formula": "Ti4Mn3Cu", "space_group": "P4/mmm", "property": "optical response and colour of a metal", "method": {"name": "r²SCAN", "program": "dft", "known_error": "In our tests on 21 metals, its reflectance near 633 nm missed the measured one by 4 percentage points in the median, but by 19 to 28 in copper, TiN and AuAl₂, and in an earlier test by 38 in VN."}, "notes": ["The spectrum is that of independent particles, without local fields or spin–orbit coupling. The free electrons' damping isn't calculated, but taken as 0.1 eV. The transitions between bands are smeared by 0.1 eV, and their lifetimes, which would smooth peaks and dips, are left out.", "A reflectance is a flat surface's at normal incidence, and the colour is that of its mirror reflection in daylight. They and ε are means over polarisations. The film is free-standing and has that mean ε, and the sunlight is AM1.5G. The sphere is far smaller than the wavelength, and a value for a range is a mean over photon energy. The dip is the lowest clear local minimum from 390 to 750 nm, and its place is only rough.", "These are the figures of the magnetic order that is given, and can change much with that order. The plasma energy and colour can be far off if the moments are false.", "The lowest plasmon is taken as the first energy at which ε₁ rises through zero with an ε₂ under 2, or under 5 if that zero is sharp. The strongest peak of energy loss can lie far higher. Over 8 eV ε₁ often grazes zero, so the plasmon can be many eV wide, and another zero could have counted. Its energy hasn't been tested against measurement.", "The remaining notes are on the crystal's structure and ground state.", "r²SCAN can give a metal moments that are too large, or that the real one lacks, and can choose the wrong order."], "caution": "The crystal's structure or ground state is in some doubt; see the notes after the results.", "structure": {"cell": {"a": 3.009, "c": 12.181}, "sites": [["Ti", "2g", 0, 0, 0.134], ["Ti", "2g", 0, 0, 0.3671], ["Mn", "1c", 0.5, 0.5, 0], ["Mn", "2h", 0.5, 0.5, 0.2538], ["Cu", "1d", 0.5, 0.5, 0.5]], "relaxed_in": "r²SCAN", "starting_structure": "a guess, made by putting other elements into another crystal's structure, and relaxing or resizing it with learned potentials"}, "values": {"unscreened_plasma_energy_of_free_electrons_eV": 3.69, "least_unscreened_plasma_energy_over_polarisations_eV": 3.36, "polarisation_of_plasmon_and_onset": "across c", "lowest_plasmon_eV": 15.84, "interband_onset_eV": null, "reflectance_percent": {"450 nm": 52, "550 nm": 53, "633 nm": 52, "650 nm": 52}, "permittivity_at_633_nm": {"ε1": 6.6, "ε2": 23}, "dip_in_reflectance": {"wavelength_nm": 420, "reflectance_percent": 51}, "interband_ε2": {"0.5 eV": 60, "0.75 eV": 37, "1 eV": 34, "1.25 eV": 28, "1.5 eV": 25, "2 eV": 23, "3 eV": 20, "5 eV": 11}, "colour_CIELAB": {"L*": 78, "a*": -1, "b*": 1, "C*": 1}, "sunlight_absorbed_by_an_opaque_piece_percent": 43, "daylight_through_a_10_nm_film_percent": 19, "width_of_hyperbolic_range_eV": 0.0, "absorption_of_a_small_sphere_in_water_um2_per_um3": {"400 to 700 nm": 11, "700 to 1350 nm": 4.9}, "mean_interband_ε2_from_800_to_2500_nm": 35}, "ground_state": {"method": "r²SCAN", "program": "dft", "energy_above_hull_meV_per_atom": 9, "magnetic_order": "ferrimagnetic", "kind_of_order_is_decided_in_this_method": false}, "notes_on_the_results": {"notes": ["The free electrons' plasma energy is 3.69 eV (3.8 across c and 3.4 along c). The plasmon is given for light polarised across c, where the crystal conducts best. That polarisation's ε₁ first rises through zero at 0.94 eV, but with an ε₂ of 34 that is too damped to count as a plasmon. The lowest zero that is sharp, or has little loss, is the plasmon at 15.84 eV.", "For light polarised across c, the ε₂ of the transitions between bands is already over 1 at 0.3 eV, the lowest energy that is looked at, so no onset is given. A clear window, in which it stays under 1 just above the plasmon, is looked for only where the plasmon lies under 5 eV.", "At 633 nm, depending on the polarisation, it reflects 54% across c and 47% along c, a contrast of 7 points.", "The absorption of a small sphere of it in water has no strong, clear peak between 0.5 and 5 eV, but rises to 44 μm² per μm³ by 5 eV. The sphere's plasmon needs ε₁ near −3.5 and a small ε₂.", "From 1.34 eV to 1.68 eV, ε₁ is negative for one polarisation and positive for another, and that is the widest of several such stretches. But to count as hyperbolic it has to be larger in size than ε₂ in both, and no such range is 0.05 eV wide. Within that stretch it comes nearest at 1.52 eV, where ε is 6.8 + 25i across c and −3.8 + 25i along c.", "The remaining notes are on the crystal's structure and ground state.", "The magnetic order is undecided, since the lowest states are too close to rank with confidence."]}, "run_times": {"this_property": ["r²SCAN single point with independent-particle optics (8 atoms, 768 k-points, 192-point k-mesh for the optics, 128 bands, k·p interpolation between the k-points, spin-polarised): 2.5 min on 4 vCPUs (AMD EPYC)."]}}